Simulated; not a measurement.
{"formula": "PrCu2In", "space_group": "Fm-3m", "property": "Bader charges", "method": {"name": "r²SCAN, with Bader's analysis of the density", "program": "our DFT code", "known_error": "In our tests on ten compounds of lanthanides with 4f in the core, our DFT code's charge on the lanthanide was 0.03 to 0.08 e higher than VASP's, and no other element's differed by more."}, "notes": ["A Bader charge is not an oxidation state: in a salt it's usually smaller, and in an alloy it also counts how the atoms share the space.", "Our own script averages the atoms' charges, and gives any maximum of the density on a bond between two like atoms of a non-metal or metalloid to those atoms.", "Electrons between the atoms, as in an electride, count as an atom's unless the density has a maximum there.", "The remaining notes are on the crystal's structure and ground state.", "Pr is calculated as trivalent, with its 4f electrons held in the core, so their moment and levels are left out. Its PAW file is pslibrary's, regenerated with an added f projector that was set by agreement with VASP."], "values": {"mean_charges_e": {"Pr": 1.34, "Cu": -0.56, "In": -0.22}, "mean_basin_volumes_Å3": {"Pr": 19.7, "Cu": 17.7, "In": 22.7}}, "structure": {"cell": {"a": 6.776}, "sites": [["Pr", "4a", 0, 0, 0], ["Cu", "8c", 0.25, 0.25, 0.25], ["In", "4b", 0.5, 0.5, 0.5]], "relaxed_in": "r²SCAN", "starting_structure": "a measured one from the Crystallography Open Database"}, "ground_state": {"method": "r²SCAN", "program": "our DFT code", "energy_above_hull_meV_per_atom": 48, "magnetic_order_without_4f_moments": "none"}, "run_times": {"this_property": ["Our DFT code, r²SCAN single point with Bader charges (4 atoms, 14×14×14 k-mesh): 12 s on 4 vCPUs (AMD EPYC)."]}}